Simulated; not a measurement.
{"material": "amorphous SiO₂/largely crystalline HfO₂ with an oxide layer of 75% Zr and 25% Dy", "family": "dipole layers between amorphous silica and largely crystalline hafnia", "design": {"dopant": "Dy", "codopant": "Zr", "share": 75}, "added_cations_1e14_per_cm2": {"Dy": 1.81, "Zr": 5.44}, "method": "Learned potentials made this structure. NEP89 quenched the two films, and PET-MAD relaxed them, and then, with every mass set to 25 u, melted the middle of the stack at 5000 K, held it at 3200 K for 4.5 ps, cooled it to 1400 K in 9 ps and then to 100 K, and relaxed it. r²SCAN in our DFT code at 500 eV (PAW, Γ point, dipole correction) then relaxed it for up to 12 steps, towards 0.12 eV/Å. Atoms tagged 0 stayed where the potentials put them, and those tagged 2 moved as one body. The undoped stacks' and crystalline oxides' values were calculated beforehand in our DFT code, with the same PAW files. A threshold shift is the vacuum step of a blank, which is the same stack with a layer of HfO₂, less this stack's. The learned potential is poor for open 4f shells, so it melted Y in place of Dy, and only the DFT relaxation tells the two apart. There Dy is trivalent, with its 4f electrons held in the core, so their levels are left out of the gap.", "check_against_measurements": "This method missed its check: for six elements, differences between mean shifts were 0.32 V off, where 0.25 was allowed and predicting no change gives 0.44. That supports a large change's direction, and not its size. The other quantities are unchecked. Measured with Dy alone, in other stacks: about −0.25 V from a 1 nm cap, of which an unknown share reached the interface (Van Elshocht et al., Journal of Vacuum Science and Technology B 27, 209, 2009). No measured shift was compared for Zr.", "limits": "There is no silicon channel, gate metal or fixed charge, and the layer was put at the interface by hand. The potentials have no explicit long-range electrostatics. PET-MAD's energies favour large dipoles more than r²SCAN's do, so it probably exaggerates differences between layers. The slab's free faces can set its gap. The melt's height is fixed by an assumed volume for each oxide, which the added thickness mostly repeats.", "note": "This is one small glass. Its step scatters from glass to glass by 0.6 to 1.2 V, depending on the layer, so only the mean of many is a prediction. A state's shares are as our DFT code divides it among the atoms, and another division would give other shares.", "caution": "Some of these results are doubtful; see the notes after them.", "zero_of_the_shifts": "The blank only adds HfO₂ to HfO₂, which should shift nothing, yet its vacuum step lies 0.26 ± 0.05 V from that of the stack with no layer, for an unknown cause. So the zero of these shifts is unsure by about that much, and those from the blank were mostly more negative than the measured ones. This layer's mean shift is negative from the blank and positive from the stack with no layer, so the calculation doesn't show which way it moves a threshold.", "threshold_shift_of_all_cells_V": {"mean": -0.199, "standard_error": 0.063, "cells": 128, "mean_from_the_stack_with_no_layer": 0.065}, "r2SCAN": {"vacuum_step_hafnia_less_silica_eV": -2.426, "slab_gap_eV": 3.31, "highest_filled_state_shares": {"O": 0.94, "Si": 0.06, "Hf": 0.0, "Dy": 0.0, "Zr": 0.0}, "lowest_empty_state_shares": {"O": 0.41, "Si": 0.0, "Hf": 0.55, "Dy": 0.03, "Zr": 0.01}, "threshold_shift_V": 1.679, "largest_force_left_eV_per_angstrom": 0.048, "dopants": {"Dy": {"effective_coordination_number": 5.64, "oxygen_bond_angstrom": 2.248, "share_of_its_oxygens_on_Si": 0.3, "share_of_its_oxygens_on_Hf": 0.8}, "Zr": {"effective_coordination_number": 4.59, "oxygen_bond_angstrom": 2.035, "share_of_its_oxygens_on_Si": 0.68, "share_of_its_oxygens_on_Hf": 0.32}}, "Si_O_Si_bridges": 37, "oxygens_on_one_Si": 21, "O_O_bonds": 0}, "structure_from_the_learned_potentials": {"cell_angstrom": [10.5, 10.5, 29.0], "elements": "O Si Si O Si Si O O O O O O O O Si Si O Si O O Si O Si O O O O O O O O O Si Si Si Si O Si O O O O O O O O O Si Si Si O O Si O Si Si Si O O Si O Si O O O O O O O O Si O O O O Hf O Hf Hf O O Hf O O Hf O O O O O O O O O Hf O O O O Hf Hf O Hf Hf Hf O O Hf O Hf O O Hf Hf Hf O Hf O Hf Hf O Hf O O O O O O O O O O O O Hf O O Hf O O Hf Hf O O Dy O O O O O O O O O Zr O Zr Zr O Zr O Zr Dy O Zr O O", "tags": "00111101010010011110101010000111100000111001111110000100010111100000100121211221211121122222111212121221122221222221121211111112212111122221121211111111111111111111111", "positions_angstrom": [[3.792, 8.636, 7.601], [7.759, 6.128, 5.868], [9.8, 0.994, 9.317], [2.111, 0.121, 12.98], [10.474, 8.701, 8.848], [0.312, 3.125, 15.018], [2.529, 9.743, 5.672], [4.222, 5.411, 9.848], [0.84, 8.974, 7.475], [9.578, 7.351, 8.891], [9.82, 1.981, 8.004], [0.315, 0.647, 5.984], [0.772, 0.982, 9.982], [5.934, 2.507, 5.578], [5.158, 8.145, 8.342], [3.192, 9.979, 11.9], [7.859, 3.817, 11.837], [2.304, 1.232, 9.427], [0.339, 2.219, 16.412], [5.305, 6.587, 7.96], [1.898, 3.894, 10.843], [7.894, 6.068, 7.479], [5.172, 6.502, 10.714], [7.062, 10.428, 5.532], [6.502, 3.189, 9.645], [6.581, 5.103, 5.42], [7.075, 1.338, 7.73], [5.059, 8.904, 5.294], [7.426, 7.683, 5.459], [5.136, 7.996, 9.97], [0.402, 8.632, 13.235], [4.692, 10.151, 12.526], [7.394, 4.383, 10.405], [0.003, 4.905, 6.007], [1.467, 10.311, 6.757], [2.9, 5.617, 5.801], [6.392, 8.9, 7.6], [5.436, 4.038, 5.885], [2.927, 3.796, 12.115], [4.872, 6.689, 12.276], [8.821, 1.452, 10.523], [0.161, 3.307, 5.854], [8.515, 2.015, 5.681], [6.616, 5.779, 10.575], [9.883, 2.26, 14.004], [0.455, 3.378, 11.426], [2.485, 2.86, 9.714], [6.842, 2.465, 15.441], [5.929, 2.096, 8.606], [7.073, 1.446, 6.111], [10.377, 5.223, 7.606], [4.625, 1.343, 8.309], [3.629, 8.592, 5.965], [8.729, 4.779, 9.566], [6.535, 8.962, 5.961], [9.963, 1.967, 6.383], [4.356, 5.309, 8.225], [1.809, 3.47, 14.475], [9.2, 5.596, 5.286], [2.698, 4.476, 13.554], [3.13, 0.242, 10.461], [1.449, 9.598, 14.074], [9.445, 9.96, 8.917], [1.372, 5.433, 5.333], [4.016, 4.548, 5.214], [2.956, 5.472, 7.426], [5.168, 4.098, 7.5], [2.117, 0.875, 7.83], [10.161, 4.568, 15.329], [3.246, 7.139, 5.393], [9.157, 5.873, 8.459], [6.811, 1.552, 14.119], [4.227, 7.428, 23.786], [2.457, 3.647, 18.112], [0.73, 10.242, 23.741], [5.929, 9.973, 19.38], [4.274, 8.972, 20.177], [0.729, 3.622, 22.251], [4.23, 8.874, 22.264], [7.792, 3.844, 20.16], [5.981, 5.037, 21.77], [2.481, 5.109, 19.565], [9.697, 6.714, 12.035], [2.858, 8.352, 12.023], [4.228, 3.621, 22.253], [4.125, 0.522, 18.777], [4.216, 3.893, 20.117], [5.981, 10.287, 21.78], [0.728, 4.988, 23.726], [7.727, 10.241, 23.741], [7.731, 4.988, 23.726], [2.479, 5.036, 21.77], [7.698, 6.401, 19.752], [6.887, 6.403, 16.847], [2.576, 10.136, 19.653], [7.726, 2.184, 23.782], [9.658, 6.609, 17.785], [7.726, 7.428, 23.785], [9.377, 1.481, 18.858], [5.978, 6.284, 23.356], [7.144, 8.405, 16.374], [4.227, 2.182, 23.784], [0.729, 8.875, 22.267], [0.646, 2.71, 18.374], [7.745, 2.675, 18.475], [2.48, 2.507, 21.969], [9.479, 7.761, 21.975], [7.729, 8.875, 22.265], [9.478, 10.288, 21.785], [3.908, 7.599, 17.694], [5.978, 7.761, 21.973], [2.478, 10.288, 21.782], [9.478, 6.282, 23.356], [9.477, 1.04, 23.365], [2.478, 6.283, 23.356], [0.635, 9.08, 20.07], [9.406, 5.402, 19.671], [0.729, 2.184, 23.781], [9.339, 10.064, 19.455], [5.978, 1.036, 23.363], [2.431, 8.907, 18.042], [8.731, 5.491, 16.296], [0.692, 6.412, 19.941], [6.418, 1.425, 19.173], [0.684, 3.9, 20.049], [7.667, 9.156, 12.466], [7.693, 9.212, 20.177], [9.478, 2.509, 21.971], [4.233, 10.24, 23.738], [5.363, 2.6, 16.163], [4.23, 4.987, 23.727], [4.396, 6.272, 19.144], [5.84, 8.729, 14.884], [10.275, 9.454, 17.724], [0.746, 7.699, 18.382], [9.479, 5.036, 21.769], [5.977, 2.508, 21.97], [7.727, 3.623, 22.252], [2.479, 7.762, 21.974], [1.469, 1.178, 19.192], [6.083, 5.314, 19.736], [2.478, 1.038, 23.364], [5.585, 8.735, 17.775], [0.729, 7.428, 23.785], [5.399, 4.938, 16.006], [1.607, 5.459, 10.522], [7.879, 9.859, 17.739], [7.326, 4.067, 15.346], [4.219, 6.832, 15.936], [9.301, 4.086, 18.025], [2.194, 6.361, 17.917], [0.559, 10.311, 15.2], [8.294, 9.706, 15.093], [2.588, 8.643, 14.724], [3.718, 7.203, 13.863], [0.927, 8.497, 10.125], [9.471, 0.26, 16.293], [6.369, 10.119, 13.553], [4.077, 4.909, 14.276], [1.114, 7.119, 11.544], [8.57, 7.107, 15.104], [9.359, 2.583, 12.063], [4.428, 2.53, 18.3], [6.15, 4.066, 18.133], [9.009, 7.988, 13.313], [2.08, 6.021, 13.318], [7.942, 1.869, 16.523]]}, "structure_after_r2SCAN": {"cell_angstrom": [10.5, 10.5, 29.0], "elements": "O Si Si O Si Si O O O O O O O O Si Si O Si O O Si O Si O O O O O O O O O Si Si Si Si O Si O O O O O O O O O Si Si Si O O Si O Si Si Si O O Si O Si O O O O O O O O Si O O O O Hf O Hf Hf O O Hf O O Hf O O O O O O O O O Hf O O O O Hf Hf O Hf Hf Hf O O Hf O Hf O O Hf Hf Hf O Hf O Hf Hf O Hf O O O O O O O O O O O O Hf O O Hf O O Hf Hf O O Dy O O O O O O O O O Zr O Zr Zr O Zr O Zr Dy O Zr O O", "tags": "00111101010010011110101010000111100000111001111110000100010111100000100121211221211121122222111212121221122221222221121211111112212111122221121211111111111111111111111", "positions_angstrom": [[3.792, 8.636, 7.601], [7.759, 6.128, 5.868], [9.763, 0.982, 9.29], [2.172, 0.139, 12.889], [10.464, 8.707, 8.826], [0.294, 3.109, 14.795], [2.529, 9.743, 5.672], [4.237, 5.408, 9.85], [0.84, 8.974, 7.475], [9.593, 7.344, 8.906], [9.82, 1.981, 8.004], [0.315, 0.647, 5.984], [0.722, 0.996, 9.992], [5.934, 2.507, 5.578], [5.158, 8.145, 8.342], [3.223, 9.992, 11.791], [7.805, 3.858, 11.81], [2.242, 1.253, 9.403], [0.274, 2.212, 16.183], [5.305, 6.587, 7.96], [1.849, 3.932, 10.726], [7.894, 6.068, 7.479], [5.2, 6.515, 10.664], [7.062, 10.428, 5.532], [6.491, 3.207, 9.619], [6.581, 5.103, 5.42], [7.075, 1.338, 7.73], [5.059, 8.904, 5.294], [7.426, 7.683, 5.459], [5.137, 8.019, 9.963], [0.437, 8.649, 13.086], [4.74, 10.195, 12.341], [7.378, 4.405, 10.356], [0.003, 4.905, 6.007], [1.467, 10.311, 6.757], [2.9, 5.617, 5.801], [6.392, 8.9, 7.6], [5.436, 4.038, 5.885], [2.901, 3.825, 11.973], [4.944, 6.697, 12.233], [8.74, 1.453, 10.455], [0.161, 3.307, 5.854], [8.515, 2.015, 5.681], [6.652, 5.831, 10.485], [9.88, 2.18, 13.83], [0.411, 3.452, 11.34], [2.419, 2.882, 9.615], [6.807, 2.455, 15.13], [5.924, 2.097, 8.594], [7.073, 1.446, 6.111], [10.377, 5.223, 7.606], [4.625, 1.343, 8.309], [3.629, 8.592, 5.965], [8.741, 4.756, 9.55], [6.535, 8.962, 5.961], [9.963, 1.967, 6.383], [4.356, 5.309, 8.225], [1.803, 3.474, 14.323], [9.2, 5.596, 5.286], [2.681, 4.501, 13.408], [3.106, 0.262, 10.377], [1.48, 9.602, 13.939], [9.418, 9.95, 8.892], [1.372, 5.433, 5.333], [4.016, 4.548, 5.214], [2.956, 5.472, 7.426], [5.168, 4.098, 7.5], [2.117, 0.875, 7.83], [10.109, 4.547, 15.046], [3.246, 7.139, 5.393], [9.157, 5.873, 8.459], [6.854, 1.573, 13.793], [4.104, 7.33, 23.484], [2.349, 3.621, 17.826], [0.606, 10.144, 23.439], [5.817, 9.932, 19.128], [4.145, 8.866, 19.857], [0.606, 3.524, 21.949], [4.106, 8.776, 21.962], [7.678, 3.762, 19.863], [5.858, 4.939, 21.467], [2.399, 5.06, 19.27], [9.75, 6.694, 11.912], [2.917, 8.364, 11.934], [4.105, 3.523, 21.951], [4.032, 0.492, 18.568], [4.108, 3.792, 19.817], [5.858, 10.189, 21.477], [0.605, 4.89, 23.424], [7.604, 10.143, 23.438], [7.608, 4.891, 23.424], [2.356, 4.938, 21.468], [7.6, 6.324, 19.482], [6.855, 6.37, 16.587], [2.457, 10.093, 19.363], [7.603, 2.086, 23.48], [9.577, 6.563, 17.531], [7.603, 7.33, 23.482], [9.284, 1.428, 18.566], [5.855, 6.186, 23.054], [7.092, 8.371, 16.102], [4.104, 2.084, 23.482], [0.606, 8.778, 21.964], [0.548, 2.672, 18.127], [7.647, 2.616, 18.164], [2.356, 2.409, 21.667], [9.356, 7.663, 21.672], [7.606, 8.777, 21.963], [9.354, 10.19, 21.482], [3.843, 7.597, 17.522], [5.855, 7.663, 21.671], [2.355, 10.19, 21.48], [9.355, 6.184, 23.054], [9.354, 0.942, 23.063], [2.355, 6.185, 23.054], [0.518, 9.019, 19.777], [9.322, 5.352, 19.383], [0.606, 2.086, 23.478], [9.217, 10.001, 19.136], [5.855, 0.938, 23.061], [2.337, 8.889, 17.759], [8.684, 5.465, 16.014], [0.609, 6.361, 19.664], [6.328, 1.366, 18.857], [0.564, 3.853, 19.776], [7.714, 9.15, 12.202], [7.575, 9.145, 19.882], [9.355, 2.411, 21.668], [4.11, 10.142, 23.436], [5.33, 2.541, 15.854], [4.107, 4.889, 23.424], [4.311, 6.194, 18.909], [5.81, 8.685, 14.602], [10.201, 9.405, 17.432], [0.662, 7.658, 18.097], [9.356, 4.938, 21.466], [5.854, 2.41, 21.668], [7.604, 3.525, 21.949], [2.356, 7.664, 21.672], [1.388, 1.155, 18.934], [5.999, 5.225, 19.457], [2.355, 0.94, 23.062], [5.538, 8.714, 17.512], [0.606, 7.33, 23.483], [5.373, 4.906, 15.81], [1.602, 5.495, 10.377], [7.838, 9.829, 17.452], [7.284, 4.057, 15.088], [4.232, 6.826, 15.791], [9.199, 4.046, 17.74], [2.132, 6.339, 17.657], [0.553, 10.327, 15.023], [8.238, 9.71, 14.819], [2.595, 8.653, 14.629], [3.76, 7.235, 13.762], [0.937, 8.572, 10.096], [9.425, 0.262, 16.024], [6.435, 10.112, 13.297], [4.065, 4.901, 14.118], [1.156, 7.132, 11.43], [8.566, 7.133, 14.899], [9.31, 2.618, 11.939], [4.313, 2.469, 17.961], [6.042, 3.996, 17.846], [9.039, 8.01, 13.112], [2.089, 6.053, 13.201], [7.882, 1.84, 16.225]]}, "notes_on_the_results": {"known_limit": "Where our DFT code holds a lanthanide's 4f shell in the core, it uses pslibrary's PAW files with an added f projector. That projector was set by agreement with VASP, so a repeat in VASP isn't wholly independent. "}, "run_times": ["melt and quench of 2 cells with the learned potential PET-MAD, 64 runs (167 atoms): 2,020 to 5,222 s each on 4 vCPUs (AMD EPYC, Intel Xeon).", "r²SCAN relaxation in our DFT code, 128 runs (167 atoms): 122 to 805 s each on 16 vCPUs (AMD EPYC, Intel Xeon).", "HSE06 single point in our DFT code, 4 runs (167 atoms): 458 to 646 s each on 16 vCPUs (AMD EPYC)."]}